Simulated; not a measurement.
{"formula": "NaPbB5O9", "space_group": "P2_1/c", "property": "point defect", "of": {"defect": "Be on B's site", "site": ["B", "4e", 0.3349, 0.1129, 0.7257]}, "method": {"name": "r²SCAN supercell at one k-point, searched from several starting structures in PBEsol, corrected for its size, and set against HSE06's band edges", "program": "VASP 6.6.1, with our DFT code for the band edges and the permittivity, and pydefect 0.10.1 for the correction", "known_error": "Twenty-four acceptors' levels were 0.26 eV from measured ones on average, and mostly too deep; formation energies were 0.5 eV off for Schottky and Frenkel pairs, nearly all in halides, and a like calculation of neutral oxygen vacancies was 0.8 eV off."}, "notes": ["The remaining notes are on the crystal's structure and ground state.", "The gap in r²SCAN is typically 20 to 30% too narrow, by our tests.", "With spin–orbit coupling a gap in r²SCAN is usually too narrow, so it needn't be nearer the real one than the gap without."], "caution": "Some of these results are doubtful; see the notes after them.", "structure": {"cell": {"a": 6.525, "b": 13.067, "c": 8.594, "beta": 104.74}, "sites": [["Na", "4e", 0.0351, 0.0886, 0.3704], ["Pb", "4e", 0.4107, 0.7112, 0.4442], ["B", "4e", 0.0449, 0.1516, 0.8535], ["B", "4e", 0.0806, 0.2455, 0.1178], ["B", "4e", 0.2934, 0.5516, 0.7538], ["B", "4e", 0.3349, 0.1129, 0.7257], ["B", "4e", 0.4105, 0.562, 0.1314], ["O", "4e", 0.0044, 0.6733, 0.4933], ["O", "4e", 0.0107, 0.7436, 0.7556], ["O", "4e", 0.0828, 0.5636, 0.7211], ["O", "4e", 0.2463, 0.1934, 0.6024], ["O", "4e", 0.267, 0.1287, 0.8706], ["O", "4e", 0.2722, 0.0139, 0.6492], ["O", "4e", 0.3334, 0.6526, 0.0731], ["O", "4e", 0.3715, 0.0426, 0.3181], ["O", "4e", 0.4309, 0.6264, 0.7312]], "relaxed_in": "r²SCAN", "starting_structure": "a measured one from the Crystallography Open Database"}, "values": {"host_band_gap_eV": 5.95, "stable_charges": [1, 0, -1], "transition_levels": [{"charges": "+1/0", "above_valence_band_eV": 0.62, "below_conduction_band_eV": 5.32}, {"charges": "0/-1", "above_valence_band_eV": 1.1, "below_conduction_band_eV": 4.85}], "formation_energy_with_fermi_level_at_valence_band_top_eV": {"+1": 1.36, "0": 1.98, "-1": 3.08}, "formation_energy_with_fermi_level_in_mid_gap_eV": 0.11, "growth_for_these_energies": {"favours_the_defect": "most", "chemical_potentials_from_elements_at_0_K_eV": {"Be": -4.86, "B": -5.01}, "in_equilibrium_with": ["O₂ gas at 1000 K and 1 bar", "solid BeO from the Materials Project", "solid Na₂BeB₂O₅ from the Materials Project", "solid PbBeB₂O₅ (structure by analogy)"]}, "unpaired_electrons": {"+1": 0, "0": 1, "-1": 0}, "capture_of_a_carrier": {"charge_before": 0, "captures": "electron", "zero_phonon_line_eV": 4.85, "relaxation_energy_eV": 1.35, "mean_phonon_energy_meV": 98, "huang_rhys_factor": null, "classical_barrier_to_nonradiative_capture_eV": 2.26, "emission_peak_if_radiative_eV": 3.5, "emission_width_at_300_K_eV": 0.88}}, "ground_state": {"method": "r²SCAN", "program": "our DFT code", "energy_above_hull_meV_per_atom": 0, "magnetic_order": "none"}, "notes_on_the_results": {"notes": ["Charges from +1 to −1 were calculated, in a supercell of 128 atoms whose images lie 9.4 Å apart. There, at one mean-value k-point, away from Γ, VASP relaxed twelve defect structures with PBEsol, and then, with r²SCAN, the best at each charge that the defect held. A relaxation stops, often at its first step in the second functional, once it is predicted to gain under 4 meV more in the first or 8 meV in the second, and that gain is counted. One that runs out of steps may have up to 50 meV left. The size correction (after Kumagai and Oba) uses a static permittivity of 6.2 to 10.6 by axis. Of three sites it is on the one that is lowest at a charge of −1, by 0.37 and 0.62 eV in PBEsol. Its other charges were started only there, and on another site its levels may differ. Of the five sites that B has, only three were calculated.", "Aligned by the mean electrostatic potential, HSE06's valence-band top lies 0.61 eV below r²SCAN's, and its conduction-band bottom 0.26 eV above r²SCAN's, whose gap is 5.08 eV with the supercell's settings. These values leave out spin–orbit coupling, which narrows the ground state's gap by 0.43 eV. Unless it is said below, a deep level stays put while those edges move, so its depth changes by that edge's shift.", "At a charge of −1, it has 4 O at 1.59 to 1.64 Å, where B had 4 O at 1.44 to 1.50 Å. At a charge of 0, with one unpaired electron and 58% of the atoms' spin on one O, it has 4 O at 1.56 to 1.64 Å, where B had 4 O at 1.44 to 1.50 Å. At a charge of +1, it has 4 O at 1.54 to 1.67 Å, where B had 4 O at 1.44 to 1.50 Å, and one O atom has moved 1.1 Å off its site.", "At a charge of 0 the defect can capture an electron from the conduction-band bottom, which frees 4.85 eV. The atoms then move, by 4.3 amu^½ Å in mass-weighted distance, and give 1.35 eV to phonons, so the emission peaks at 3.50 eV. Of that relaxation, 0.40 eV is the correction for the cell's size, mostly for the ions' polarisation beyond it. The motion and its forces are only those within the cell. By the forces that set off that motion, the phonons' mean energy is 98 meV, and so the Huang–Rhys factor is 14. That makes the band 0.86 eV wide at half its height in the cold, and 0.88 eV at 300 K. The two states' parabolas cross 2.3 eV up, which is the classical barrier to capture without light. Any error in HSE06's gap passes into these energies. Stiff modes rule the phonons' mean energy, and far softer ones the atoms' motion, so that Huang–Rhys factor can't be trusted. The electron is taken from its band's edge, though by this method it first traps itself in this crystal, by 0.92 eV, which would lower the zero-phonon line by as much. In our tests in GaN, this method's emission peaks were 0.15 to 0.9 eV too low.", "O₂ is taken as no richer than at 1000 K and 1 bar, and all else is at 0 K. With the Fermi level less than 2.87 eV below the conduction-band bottom its energy is below zero, so it would form until it had pushed the Fermi level back.", "By this method, the last hole at a charge of +1 is bound hardly more deeply, if at all, than one that traps itself in the perfect crystal, which gains 1.08 eV with its self-interaction avoided. So it may belong or pass to the host, and that charge may not be stable. This Be has no valence electron left to give once the defect's charge is −1, so at +1 the further holes are on the host's atoms. Only the nearest neighbours are listed, so longer bonds may be left out. In such a compound of Pb, HSE06's gap may be too wide as well as too narrow, and the levels' depths err with it. The edges' error also passes into the formation energies of charged states, and of those with a shallow or localised carrier.", "The remaining notes are on the crystal's structure and ground state.", "The ground state's band edges weren't searched for again with spin–orbit coupling, so its gap with that may be too wide."]}, "run_times": {"this_property": ["Our DFT code, r²SCAN single point (64 atoms, 20 k-points): 11 s on 16 vCPUs (AMD EPYC).", "Our DFT code, HSE06 single point with band energies (64 atoms, 8 k-points, bands at 1 k-point): 4.0 min on 32 vCPUs (AMD EPYC).", "Our DFT code, r²SCAN single point with band energies (64 atoms, 45 k-points, bands at 4 k-points): 17 s on 16 vCPUs (AMD EPYC).", "Our DFT code, r²SCAN DFPT Γ-point phonons, permittivity and Born charges with their ground state (64 atoms, 20 k-points, further k-points of its own for the field's response): 5.8 min on 16 vCPUs (AMD EPYC).", "pydefect, finite-size charge corrections, 13 runs: 2 to 3 s each on 4 vCPUs, summing to 37 s.", "Its runs, timed or not, include those on the perfect crystal, and any on an element, but not those behind its hull of competing phases."]}}